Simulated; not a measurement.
{"step": "cyclo[CH2CH2CHCHCH]* → CpH* + H*", "abbreviations": {"CpH": "cyclopentadiene, C5H6"}, "face": "HfSi(210)", "about": "Part of a network of reactions for the thermal atomic layer deposition of HfSi on itself. The slab was cut from the crystal at rev-vdW-DF2's lattice (a = 6.878, b = 3.778, c = 5.234 Å), and is 6.0 Å thick, with its lowest 42% of atoms held and Si outermost. In rev-vdW-DF2 it had the lowest surface energy of 39 endings of 9 low-index faces that aren't polar, each in its smallest cell, at chemical potentials midway between those of the film's equilibria with its two neighbouring solids. In rev-vdW-DF2's tests of this slab with Cl, CO and an adatom, a finer k-mesh than the energies' moved an energy of adsorption by up to 0.004 eV (0.2%), a wider cell (where the site was the same) by 0.009 eV (0.5%), and more held layers by 0.07 eV (4.1%), where the percentages are of those energies' mean size.", "method": "Plane-wave PAW DFT in our DFT code. rev-vdW-DF2 made the structures and vibrations, from starts that learned potentials proposed, and r²SCAN+rVV10, optB88-vdW and RPBE are single points on those structures. optB88-vdW is close kin to rev-vdW-DF2, so their agreement shows little, and RPBE has no dispersion, so it binds large fragments too weakly. A star marks what is adsorbed. Each fragment is alone in its cell on a clean face, where a film that grows is crowded and rough. Energies are electronic, with no zero-point energy unless they say so. The slab is Hf24Si24, with its lowest 20 atoms held, in a cell of 1.07 nm² by 22.5 Å, with a dipole correction. Its k-mesh is 2×2 shifted for structures and 3×3 for energies, which are extrapolated from a Gaussian smearing of 0.2 eV. Each energy had a search for lower electronic states. rev-vdW-DF2's also tested for a magnet, and the other methods have spin only where it found one. Wavenumbers are with the slab held still, so by the reduced mass the stretch of a bond to one of its atoms is too low, by up to about half where that atom is much the lighter. Reactants and products are each at their lowest found, and apart, from runs that aren't among those timed here. Atoms count as bonded within 1.22 times the sum of their covalent radii plus 0.1 Å, and hollows of different stacking aren't told apart.", "search": "The learned potential PET-MAD began 18 scans and 40 guesses with the bonds half made, and refined the lowest, which it also tried at 24 other places. Another learned potential climbed from 32 copies of the lowest tops. DFT tried 3 of the lowest paths, and a lower one may exist. Moves between sites and conformers are taken to be faster than the step. One calculator jumped between all these structures, which is the likely cause of any warning on its trajectory's energy.", "known_errors": ["Against 15 barriers of small molecules on Ru, Rh, Ir and NiAl, derived from measurements (three are those of functionals that match molecular beams, one of them RPBE), the mean absolute error was 0.41 eV (46% of the mean size) in rev-vdW-DF2, 0.50 (55%) in r²SCAN+rVV10, 0.35 (39%) in optB88-vdW and 0.16 (18%) in RPBE. On average rev-vdW-DF2 put the 7 from the gas 0.56 eV (77%) too low, the 5 splittings on the surface 0.29 eV (31%) too low and the 3 recombinations 0.28 eV (22%) too high. In rev-vdW-DF2, 29 differences between them of over 0.2 eV (0.87 on average) were 58% off, and 86% had the right sign. So rev-vdW-DF2 missed our pass mark (0.2 eV and 25%, with differences under 50% off and 85% right in sign). RPBE met it. Trends between faces are barely tested. No measured case had a halogen, a precursor or a large ligand, or was on Mo or a silicide.", "A random 162 steps were searched again on PET-MAD alone, about three times as hard and from another seed. In rev-vdW-DF2 its top was over 0.1 eV lower (about 14% of a typical barrier) in 24, and that much higher in 11. Only 10 of the lower ones were converged saddles that lead to the products, and those were at most 0.5 eV lower.", "As a test of the program alone, VASP made r²SCAN+rVV10 single points on the same structures for 1099 steps of smaller fragments without spin. Its barriers differed from our DFT code's by a mean 0.004 eV (0.6% of their mean size), and by at most 0.03."], "outcome": "The top is a saddle that was converged on DFT's forces, with a negative curvature along its mode. DFT relaxations from its two sides gave the structures before and after it. Those could stop at 0.05 eV/Å, so either may be a shelf and no true minimum.", "top_above_the_reactants_eV": {"rev-vdW-DF2": 0.6, "r²SCAN+rVV10": 0.69, "optB88-vdW": 0.6, "RPBE": 0.67, "range": "0.09 eV, 14% of their mean size (0.09 eV without RPBE)"}, "reaction_energy_eV": {"rev-vdW-DF2": 0.02, "r²SCAN+rVV10": 0.05, "optB88-vdW": 0.05, "RPBE": 0.26, "range": "0.24 eV, of values near zero (0.03 eV without RPBE)", "signs": "too near zero to tell"}, "rates": {"about": "By transition-state theory, at kT/h over the highest in free energy of the top and the two sides, with no tunnelling, diffusion or count of equivalent paths. Where two fragments meet, a constant is per site, and is to be multiplied by both coverages. The adsorbate's atoms vibrate harmonically on a rigid slab, with imaginary modes and those under 50 cm⁻¹ raised to that, which understates the entropy of what is loosely bound.", "°C": [200, 300, 400], "forward": {"rev-vdW-DF2_zero_point_change_to_the_top_eV": -0.12, "rev-vdW-DF2_prefactor_over_the_top_at_300_°C_per_s": "6.9e+12", "log10_rate_constant_per_s": {"rev-vdW-DF2": [7.6, 8.6, 9.3], "r²SCAN+rVV10": [6.7, 7.8, 8.6], "optB88-vdW": [7.6, 8.6, 9.3], "RPBE": [6.9, 8.0, 8.8], "range": [0.9, 0.8, 0.7], "range_without_RPBE": [0.9, 0.8, 0.7]}}, "backward": {"rev-vdW-DF2_zero_point_change_to_the_top_eV": 0.0, "rev-vdW-DF2_prefactor_over_the_top_at_300_°C_per_s": "1.8e+13", "log10_rate_constant_per_s": {"rev-vdW-DF2": [7.1, 8.2, 9.0], "r²SCAN+rVV10": [6.4, 7.7, 8.5], "optB88-vdW": [7.4, 8.4, 9.2], "RPBE": [8.8, 9.6, 10.2], "range": [2.4, 1.9, 1.7], "range_without_RPBE": [1.0, 0.7, 0.7]}}}, "in_rev-vdW-DF2": {"apart": {"cyclo[CH2CH2CHCHCH]*": "C to 2 Hf; H to 1 Hf; C to 1 Hf; C to 1 Si", "CpH*": "C to 1 Hf (×2); C to 2 Hf; C to 1 Si", "H*": "H to 2 Hf"}, "along_the_path": {"before": {"eV_against_the_top_on_the_structures_mesh": -0.28, "parting_C5–H7_Å": 1.15, "bonded": "C to 1 Hf (×4); H to 1 Hf"}, "top": {"eV_against_the_top_on_the_structures_mesh": 0.0, "parting_C5–H7_Å": 1.64, "bonded": "C to 1 Hf (×4); H to 2 Hf"}, "after": {"eV_against_the_top_on_the_structures_mesh": -0.18, "parting_C5–H7_Å": 2.76, "bonded": "C to 1 Hf; H to 2 Hf"}}, "at_the_top": {"bonds_to_the_slab_Å": {"C1–Hf(s)": [2.51], "C3–Hf(s)": [2.48], "C5–Hf(s)": [2.68], "H7–Hf(s)": [1.98, 2.14], "C11–Hf(s)": [2.68]}, "own_bonds_Å": {"C1–C3": 1.45, "C3–C5": 1.42, "C5–C8": 1.52, "C1–C11": 1.39, "C8–C11": 1.52}, "bader_charge_e": -0.66, "bader_charges_e": {"C1": -0.15, "C3": -0.19, "C5": -0.08, "C8": 0.05, "C11": -0.16}, "work_function_eV": {"clean": 4.4, "with_it": 3.83}, "d_band_centre_of_the_bonded_atoms_when_clean_eV": 1.42, "largest_move_of_a_slab_atom_Å": 0.4, "wavenumbers_cm-1": "680i 81 82 107 156 253 299 452 565 636 735 756 768 788 873 890 931 947 991 1017 1041 1069 1118 1227 1237 1318 1346 1404 1416 1428 2838 2988 3095 3113 3124 3133", "structure_Å": "C1 0.00 0.00 2.27; H2 -1.01 0.39 2.32; C3 0.34 -1.40 2.13; H4 -0.36 -2.24 2.13; C5 1.76 -1.50 2.22; H6 2.26 -2.46 2.35; H7 2.45 -1.30 0.75; C8 2.29 -0.21 2.79; H9 2.30 -0.28 3.90; H10 3.30 0.06 2.46; C11 1.17 0.74 2.38; H12 1.21 1.82 2.55; Hf(s) 0.91 -0.35 -0.05; Hf(s) 3.82 -1.65 -0.85"}}, "run_times": ["a search for a fragment's poses with the learned potential PET-MAD (60 atoms): 347 s on 16 vCPUs (Intel Xeon).", "a search for a step's saddles with the learned potential PET-MAD (60 atoms): 751 s on 16 vCPUs (Intel Xeon).", "rev-vdW-DF2 search for a saddle and its ends in our DFT code, with the learned potential PET-MAD choosing the steps (60 atoms): 520 s on 16 vCPUs (AMD EPYC).", "rev-vdW-DF2 relaxation of a slab in our DFT code (48 atoms): 69 s on 16 vCPUs (Intel Xeon).", "rev-vdW-DF2 single point on a slab in our DFT code, with a search for lower electronic states, 3 runs (48 to 60 atoms): 25 to 622 s each on 16 vCPUs (Intel Xeon).", "r²SCAN+rVV10 single point on a slab in our DFT code, with a search for lower electronic states, 2 runs (48 to 60 atoms): 90 to 145 s each on 16 vCPUs (AMD EPYC, Intel Xeon).", "optB88-vdW single point on a slab in our DFT code, with a search for lower electronic states, 2 runs (48 to 60 atoms): 50 to 72 s each on 16 vCPUs (AMD EPYC, Intel Xeon).", "RPBE single point on a slab in our DFT code, with a search for lower electronic states, 2 runs (48 to 60 atoms): 24 to 38 s each on 16 vCPUs (AMD EPYC).", "searches for saddles and their ends with a learned potential, and not DFT (60 atoms): 25 s on one shared H100.", "rev-vdW-DF2 force constants of an adsorbate by finite differences in our DFT code, 2 runs (60 atoms): 396 to 868 s each on 16 vCPUs (AMD EPYC)."]}